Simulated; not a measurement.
{"formula": "Hf3TiRh2", "space_group": "P4/mmm", "property": "magnetic ground state among collinear orders", "method": {"name": "r²SCAN", "program": "dft", "known_error": "On metals with no moment on V to Ni or in an f shell in our tests, it told rightly whether a magnet has a net moment or is an antiferromagnet in 4 of 7, gave moments to 7 of 18 that have no magnetic order, and made weak magnets' moments several times too large. Its competing phases and elements may have used any of our builds. Put on one zero, their energies agreed within 0.13 meV per atom in nine of ten, but about one magnetic run in fifty ended in another state."}, "notes": ["The moments are spins alone, and a site's is that within a sphere whose radius is about 0.4 of its atom's shortest bond.", "The values with spin–orbit coupling rest on a further run, with no atom moved and the spins started along c. All the others leave it out."], "caution": "Some of these results are doubtful; see the notes after them.", "values": {"magnetic_order": "antiferromagnetic", "kind_of_order_is_decided_in_this_method": true, "net_moment_μB_per_formula_unit": 0.0, "site_moments_μB": {"Ti": [1.31, -1.31]}, "with_spin_orbit": {"sizes_of_spin_moments_μB": {"Ti": 1.28}}, "without_it_on_the_same_k_points": {"sizes_of_spin_moments_μB": {"Ti": 1.29}}, "list_of_orders": [{"order": "the ground state's order (spins opposed in all of the Ti–Ti pairs at 3.31 Å and half at 9.86 Å)", "energy_meV_per_magnetic_atom": -126}, {"order": "spins opposed in all of the Ti–Ti pairs at 3.31 Å and none at 9.86 Å", "energy_meV_per_magnetic_atom": -112}, {"order": "spins opposed in half of the Ti–Ti pairs at 3.31 Å and all at 9.86 Å (0.6 μB on Ti)", "energy_meV_per_magnetic_atom": -14.9}, {"order": "no moments", "energy_meV_per_magnetic_atom": 0}]}, "structure": {"cell": {"a": 3.312, "c": 9.86}, "sites": [["Hf", "1a", 0, 0, 0], ["Hf", "2g", 0, 0, 0.3217], ["Ti", "1d", 0.5, 0.5, 0.5], ["Rh", "2h", 0.5, 0.5, 0.1563]], "relaxed_in": "r²SCAN", "starting_structure": "a calculated one from the Alexandria database"}, "ground_state": {"method": "r²SCAN", "program": "dft", "energy_above_hull_meV_per_atom": 25}, "notes_on_the_results": {"notes": ["By their coarse meshes of k-points, the list's energies can be several meV off.", "Spins are opposed in all of the Ti–Ti pairs at 3.31 Å and in none at 4.68 Å. Only some starts reach its moments, and DFT often gives such a metal moments that the real one lacks, so this one's may not be real.", "This is the lowest state found from 15 collinear starts. The list's distances and energies, per Ti, are from rougher runs with fewer k-points, on one structure close to the final one. With the two compared states relaxed and with the full k-points, this state lies 91 meV per Ti below the state without moments."]}}